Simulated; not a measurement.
{"formula": "BaSiN2", "space_group": "Cmce", "property": "quasiparticle band gap", "method": {"name": "G₀W₀ from r²SCAN, without phonons or spin–orbit coupling, but for the values that name the coupling", "program": "dft", "known_error": "In our tests on 44 semiconductors without heavy atoms, none an oxide, G₀W₀ from r²SCAN missed the measured band gap by 0.15 eV on average, and was more often too wide."}, "notes": ["For the gap with spin–orbit coupling, each band edge is moved as the coupling moves it in r²SCAN.", "Excitons absorb light below this gap: by some tens of meV in a covalent semiconductor, by up to several tenths of an eV in an oxide, and by 1 to 4 eV where molecular ions or separate groups, such as NO₂⁻ or VO₄³⁻, hold them.", "The DFT code gives the quasiparticle levels, and our own scripts extrapolate them in plane waves and k-points and interpolate them onto a denser mesh of k-points.", "Coordinates of k are in the reciprocal axes of the conventional cell."], "caution": "Some of these results are doubtful; see the notes after them.", "structure": {"cell": {"a": 5.612, "b": 11.447, "c": 7.594}, "sites": [["Ba", "8f", 0, 0.1639, 0.0639], ["Si", "8f", 0, 0.0487, 0.6402], ["N", "8e", 0.25, 0.4045, 0.25], ["N", "8f", 0, 0.1012, 0.4201]], "relaxed_in": "r²SCAN", "starting_structure": "a measured one from the Crystallography Open Database"}, "values": {"band_gap_eV": 4.61, "gap_type": "indirect", "valence_top_at": "zone-boundary point k = (0, 1, 0)", "conduction_bottom_at": "near k = (0.2, 0.5, 0)", "least_direct_gap_eV": 4.76, "least_direct_gap_at": "near k = (0, 0.59, 0)", "numerical_error_eV": 0.08, "quasiparticle_weight_at_valence_top": 0.78, "quasiparticle_weight_at_conduction_bottom": 0.83, "gap_between_the_same_states_in_r²SCAN_eV": 3.42, "gap_between_the_same_states_with_bare_exchange_eV": 11.2, "band_gap_with_spin_orbit_eV": 4.62, "least_direct_gap_with_spin_orbit_eV": 4.76}, "measured": ["Measured: band gap 4.1 eV (powder, diffuse reflectance).", "Measured: optical gap 4.1 eV (roughly, at an unstated temperature)."], "ground_state": {"method": "r²SCAN", "program": "dft", "energy_above_hull_meV_per_atom": 0, "band_gap_eV": 3.42, "magnetic_order": "none"}, "notes_on_the_results": {"notes": ["Those differ slightly, which adds to the error of any difference between the runs, and can by itself fail a check.", "On 32 k-points, with the screening and the empty bands cut off at 100 eV, G₀W₀'s gap is an unconverged 4.17 eV. Extrapolating the mesh, from 12 and 32 points, changes that by −0.01 eV. Extrapolating the basis, by runs with harder PAW files and cutoffs of up to 260 eV on a coarser mesh, and by a remainder that is fitted to higher cutoffs in small cells, changes it by +0.45 eV. An edge lies between the mesh's points, where the correction is interpolated. The numerical error is about ±0.08 eV, mostly from the basis.", "Spin–orbit coupling changes r²SCAN's gap by under 0.02 eV."]}, "run_times": {"this_property": ["G₀W₀@r²SCAN quasiparticle energies with their ground state, 2 runs (16 atoms, 602 bands, 100 eV screening cutoff): 14 s (4 k-points) and 28 s (12 k-points) on 4 vCPUs (AMD EPYC).", "G₀W₀@r²SCAN quasiparticle energies with their ground state (16 atoms, 32 k-points, 602 bands, 100 eV screening cutoff): 21 s on 16 vCPUs (AMD EPYC).", "G₀W₀@r²SCAN quasiparticle energies with their ground state, 2 runs (16 atoms, 4 k-points): 2.5 min (644 bands, 105 eV screening cutoff) and 5.7 min (1,222 bands, 165 eV screening cutoff) on 4 vCPUs (AMD EPYC).", "G₀W₀@r²SCAN quasiparticle energies with their ground state (16 atoms, 4 k-points, 2,370 bands, 260 eV screening cutoff): 7.4 min on 16 vCPUs (AMD EPYC).", "r²SCAN single point with band energies, 2 runs (16 atoms, 45 k-points): 8 s (bands at 7 k-points) and 8 s (bands at 1 k-point) on 4 vCPUs (AMD EPYC).", "r²SCAN+SOC single point with band energies (16 atoms, 45 k-points, with a search for the band edges over many further k-points): 16 s on 16 vCPUs (AMD EPYC).", "Together these used 2.7 vCPU-hours."]}}